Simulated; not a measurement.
{"formula": "NaTl2InCl6", "space_group": "I4/m", "property": "electric field gradients and quadrupole couplings", "method": {"name": "r²SCAN+rVV10", "program": "dft", "known_error": "In our tests on 74 crystals, 83 quadrupole couplings of various elements lay typically 10% from the measured ones, and within 25% four times in five, though small ones can be far off."}, "notes": ["The gradients are for atoms at rest. Vzz is the tensor's principal value of largest size. A coupling is the size of eQVzz/h, for the isotope's tabulated quadrupole moment Q (Stone, IAEA, INDC(NDS)-0833, 2021). A site's number counts its element's sites in the structure's order.", "Spin–orbit coupling is left out, which can move the gradients at and beside Tl and In. In our tests it moved some heavy elements' by next to nothing, and Bi's in Bi₂Se₃ by over half.", "We haven't compared a gradient at Tl with measurement, so the known error doesn't cover it.", "The remaining notes are on the crystal's structure and ground state.", "Without spin–orbit coupling, the gap in r²SCAN+rVV10 of a halide of Tl or Pb is typically about 10% too narrow."], "values": {"sites": {"Na": {"Vzz_1e21_V_per_m2": 0.33, "asymmetry": 0.0, "isotope": "23Na", "quadrupole_coupling_size_MHz": 0.836, "highest_NQR_line_MHz": 0.418}, "Tl": {"Vzz_1e21_V_per_m2": -6.86, "asymmetry": 0.0}, "In": {"Vzz_1e21_V_per_m2": 1.52, "asymmetry": 0.0, "isotope": "115In", "quadrupole_coupling_size_MHz": 28.4, "highest_NQR_line_MHz": 4.73}, "Cl1": {"Vzz_1e21_V_per_m2": 9.8, "asymmetry": 0.0, "Vzz_axis": "along c (along its bonds to In and Na)", "isotope": "35Cl", "quadrupole_coupling_size_MHz": 19.4, "highest_NQR_line_MHz": 9.68}, "Cl2": {"Vzz_1e21_V_per_m2": 10.4, "asymmetry": 0.18, "Vzz_axis": "at right angles to c (towards a neighbouring In)", "isotope": "35Cl", "quadrupole_coupling_size_MHz": 20.6, "highest_NQR_line_MHz": 10.4}}}, "structure": {"cell": {"a": 7.118, "c": 10.543}, "sites": [["Na", "2a", 0, 0, 0], ["Tl", "4d", 0, 0.5, 0.25], ["In", "2b", 0, 0, 0.5], ["Cl", "4e", 0, 0, 0.26], ["Cl", "8h", 0.1982, 0.319, 0]], "relaxed_in": "r²SCAN+rVV10", "starting_structure": "a calculated one from the Open Quantum Materials Database"}, "ground_state": {"method": "r²SCAN+rVV10", "program": "dft", "energy_above_hull_meV_per_atom": 5, "magnetic_order": "none"}, "notes_on_the_results": {"notes": ["By Löwdin's projections, Cl1's p orbital along the axis of Vzz holds 1.73 electrons, and the two across it 1.89 each on average; Cl2's p orbital along the axis of Vzz holds 1.72 electrons, and the two across it 1.89 each on average. These counts move charge from anions to cations, so they compare only between sites with like neighbours, and to about 0.03 electron. In our tests an imbalance of under 0.2 electron followed the gradient poorly.", "The remaining notes are on the crystal's structure and ground state.", "The crystal lies 5 meV per atom above another structure of this formula, one from Alexandria in space group P2_1/c."]}, "run_times": {"this_property": ["r²SCAN+rVV10 single point with electric field gradients (10 atoms, 144 k-points): 17 s on 4 vCPUs (Intel Xeon).", "r²SCAN+rVV10 single point (10 atoms, 144 k-points): 25 s on 4 vCPUs (Intel Xeon).", "Together these used 2.8 vCPU-minutes."]}}